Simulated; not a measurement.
{"formula": "YFeF5", "space_group": "C2/c", "property": "altermagnetism and spin splitting", "method": {"name": "r²SCAN+U (U = 2.5 eV on Fe)", "program": "dft", "known_error": "Its classing of a given order agreed with a second analysis for all 137 antiferromagnets in our tests, and r²SCAN overstated the largest splitting by 40% in the one metal that we set against photoemission (Yang et al., arXiv:2405.12575)."}, "notes": ["These values belong to the calculated collinear order, which may well not be the real one, and another order would have others.", "The splittings leave out spin–orbit coupling, and are between each band and the same band of the other spin at its k-point. A mean splitting is over a mesh of 1,009 k-points that is skewed to keep off the planes where symmetry allows no splitting. Bands are paired in order of energy, which understates a splitting where they cross.", "The remaining notes are on the crystal's structure and ground state.", "In our tests on five chlorides and bromides, the gap in r²SCAN with a U was up to 1.5 eV too narrow. We have tested no fluoride, whose gap may be several eV too narrow.", "r²SCAN+U can choose the wrong magnetic order, or give one to a crystal that really has none."], "caution": "Some of these results are doubtful; see the notes after them.", "values": {"is_altermagnet": true, "largest_spin_moment_within_a_sphere_μB": 3.44, "wave_type": "d", "mean_splitting_in_the_top_1_eV_of_filled_states_eV": 0.001, "mean_splitting_in_the_bottom_1_eV_of_empty_states_eV": 0.018, "largest_splitting_in_those_filled_states_eV": 0.004, "is_clearly_below_other_sorts_of_order": false, "best_other_order_less_best_altermagnet_meV_per_magnetic_atom": 0.0}, "structure": {"cell": {"a": 9.003, "b": 6.804, "c": 7.532, "beta": 114.16}, "sites": [["Y", "4e", 0, 0.4492, 0.25], ["Fe", "4a", 0, 0, 0], ["F", "4e", 0, 0.1238, 0.25], ["F", "8f", 0.0094, 0.3179, 0.9645], ["F", "8f", 0.2394, 0.0263, 0.6256]], "relaxed_in": "r²SCAN+U (U = 2.5 eV on Fe)", "starting_structure": "a calculated one from the Alexandria database"}, "ground_state": {"method": "r²SCAN+U", "program": "dft", "energy_above_hull_meV_per_atom": 62, "magnetic_order": "antiferromagnetic"}, "notes_on_the_results": {"notes": ["In the calculated order, spins are opposed in all of the Fe–Fe pairs at 3.77 Å. The real crystal's pattern can be another.", "It is an altermagnet, of d-wave type. No translation or inversion takes one spin's atoms to the other's, but a twofold rotation does. So the two spins' bands are split, with a sign that changes across two surfaces through Γ. Of the orders that were searched, the best that isn't an altermagnet lies within 0.5 meV per Fe of it, which is too close to rank. That compares the best order of each sort on the structure and k-points of the search's rougher runs, and so leaves out what each gains by relaxing. The two oppose about the same shares of the near pairs of spins, so a list of orders by those shares may show them as one. An order that alternates from cell to cell is no altermagnet. For each of the 5 distinct ways to double the cell, the one that is most like this order was also run, with no atom moved from this order's own relaxed structure. The lowest of those, which alternates across the (100) planes, lies within 0.5 meV per Fe of it, which is too close to rank. The energy that is given for the best other order counts the lowest of the doubled cells too."]}, "run_times": {"this_property": ["r²SCAN+U single point with band energies, 2 runs (14 atoms, 192 k-points, bands at 252 k-points, spin-polarised): 33 to 40 s each on 16 vCPUs (AMD EPYC).", "r²SCAN+U single point, 6 runs (spin-polarised): from 15 s (14 atoms, 128 k-points) to 57 s (28 atoms, 64 k-points) on 16 vCPUs (AMD EPYC), summing to 3.4 min.", "Together these used 74 vCPU-minutes."]}}